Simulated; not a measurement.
{"formula": "Cu2SiSe3", "space_group": "Cc", "property": "electronic permittivity and Born charges", "method": {"name": "HSE06 perturbation theory, with the ions held, on the structure from r²SCAN", "program": "dft", "known_error": "In our tests of HSE06 on 19 crystals without moments, the electronic permittivity was typically 2% from the measured one, and at worst 35% too low."}, "notes": ["The structure's stability wasn't tested in HSE06.", "The remaining notes are on the crystal's structure and ground state.", "r²SCAN puts Cu's and Ag's filled d levels too high, so such a compound's gap is typically 0.6 to 1.1 eV too narrow, and can close."], "caution": "Some of these results are doubtful; see the notes after them.", "structure": {"cell": {"a": 6.676, "b": 11.729, "c": 6.681, "beta": 108.48}, "sites": [["Cu", "4a", 0, 0.0869, 0], ["Cu", "4a", 0.0093, 0.2549, 0.5022], ["Si", "4a", 0.0264, 0.4152, 0.0232], ["Se", "4a", 0.383, 0.4153, 0.1219], ["Se", "4a", 0.3877, 0.0786, 0.1438], ["Se", "4a", 0.388, 0.2417, 0.6259]], "relaxed_in": "r²SCAN", "starting_structure": "a calculated one from the Materials Project"}, "values": {"electronic_permittivity": null, "refractive_index": null, "principal_refractive_indices": null, "birefringence": null, "reflectance_below_the_gap": null, "electronic_polarisability_Å3_per_formula_unit": null, "electronic_permittivity_tensor": null, "born_charges_e": null}, "ground_state": {"method": "r²SCAN", "program": "dft", "energy_above_hull_meV_per_atom": 19, "magnetic_order": "none"}, "notes_on_the_results": {"notes": ["The numbers that follow are only as calculated, and are too unsure to count as results. The response to a field didn't converge with the k-points of our usual mesh, and no finer one was run.", "Electronic permittivity ε∞, with the ions held: 7.62 along b, and from 7.48 to 7.85 in the plane of a and c, with a mean of 7.65. Well below the gap and above the vibrations, the mean gives a refractive index of 2.766, and the birefringence is 0.067.", "Born charges in e, as means over directions: Cu1 +0.88, Cu2 +0.89, Si +2.75 (principal values +2.52, +2.64 and +3.08), Se1 −1.47 (principal values −2.03, −1.23 and −1.14), Se2 −1.59 (principal values −2.71, −1.22 and −0.83), Se3 −1.46 (principal values −2.00, −1.28 and −1.11).", "Where the gap without exact exchange is narrow or closed, as it is here, HSE06's electronic permittivity can be far off."]}, "run_times": {"this_property": ["HSE06 single point (12 atoms, 36 k-points): 65 s on 16 vCPUs (AMD EPYC).", "HSE06 DFPT permittivity and Born charges with their ground state (12 atoms, 36 k-points): 28 min on 16 vCPUs (AMD EPYC).", "Together these used 7.8 vCPU-hours."]}}